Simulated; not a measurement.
{"formula": "Zr3Cr2Mn7", "space_group": "R-3m", "property": "orbital make-up of the electronic states", "method": {"name": "r²SCAN, with Löwdin's projections of the states", "program": "our DFT code", "known_error": "In our tests on 61 crystals, our DFT code and VASP agreed within 0.05 eV on a centre and 1 point on a share nine times in ten, but another choice of orbitals often changes a share by 10 to 60% of itself, and typically moves a centre by 0.1 eV, or by 0.3 for an early metal's d and 0.7 for a metal's p."}, "notes": ["Our DFT code projects the states on free atoms' orbitals, made orthogonal by Löwdin's method, and our own script averages over energy, so counts and shares are approximate.", "A shell's centre is the mean energy of the middle 80% of its filled states, over all its element's atoms, and its marks are the means around their 10% and 90% points. Its count includes its share of the bonds, so a formally empty shell has one too.", "Energies are from the Fermi level, and states are counted down to −12 eV, or −17 for Zr 4d and Cr 3d. A shell may have gaps between its marks, so its centre is a mean and needn't be a level. Weight in a distant band can pull a mark far out, and the centre too.", "Densities of states are of both spins, and are converged to about 5%, except beside narrow peaks and in dips. Those at the Fermi level are averaged over about 0.1 eV, so beside a steep edge they take in its tail.", "The rest of the states lies in shells that aren't named, such as most elements' outer s, or in no orbital, as between the atoms. Most metals' empty p shells aren't projected on, so their neighbours' counts and shares take in part of that weight.", "The remaining notes are on the crystal's structure and ground state.", "r²SCAN puts the magnetic metals Cr, Fe and Co too low in energy beside many of their compounds, so one that has been made can seem unstable, most of all where that element is among its competing phases.", "r²SCAN can give a metal moments that are too large, or that the real one lacks, and can choose the wrong order.", "r²SCAN's large moments on Mn made several metals' volumes over 5% too large in our tests."], "structure": {"cell": {"a": 5.276, "c": 24.026}, "sites": [["Zr", "3a", 0, 0, 0], ["Zr", "6c", 0, 0, 0.1428], ["Cr", "6c", 0, 0, 0.3337], ["Mn", "3b", 0, 0, 0.5], ["Mn", "18h", 0.1646, 0.8354, 0.2493]], "relaxed_in": "r²SCAN", "starting_structure": "a calculated one from the Alexandria database"}, "values": {"filled_shells": {"Zr 4d": {"electrons_per_atom": 3.2, "centre_eV": -1.82, "lower_mark_eV": -4.1, "upper_mark_eV": -0.4}, "Cr 3d": {"electrons_per_atom": 5.0, "centre_eV": -2.49, "lower_mark_eV": -3.7, "upper_mark_eV": -0.9}, "Mn 3d": {"electrons_per_atom": 5.7, "centre_eV": -2.77, "lower_mark_eV": -4.0, "upper_mark_eV": -0.9}}, "states_at_the_fermi_level_per_eV_per_atom": 0.73, "mean_states_per_eV_per_atom_in_ranges_from_the_fermi_level": {"−1.5 to 0 eV": 0.91, "−0.3 to 0 eV": 0.72, "0 to 0.3 eV": 0.58, "0 to 1.5 eV": 1.14}, "shares_at_the_fermi_level_percent": {"Mn 3d": 42, "Zr 4d": 27, "Cr 3d": 13, "the rest": 17}, "states_at_the_fermi_level_per_eV_per_atom_of_its_element": {"Zr 4d": 0.8, "Cr 3d": 0.58, "Mn 3d": 0.53}}, "ground_state": {"method": "r²SCAN", "program": "our DFT code", "energy_above_hull_meV_per_atom": 101, "magnetic_order": "ferrimagnetic"}, "notes_on_the_results": {"notes": ["Within 1.5 eV of the Fermi level the density of states, per eV and atom and averaged over about 0.1 eV, is highest (1.55) at +1.20 eV. Within 1.5 eV of the Fermi level it is lowest (0.51) at +0.20 eV."]}, "run_times": {"this_property": ["Our DFT code, r²SCAN single point with density of states (12 atoms, 8×8×8 k-mesh, 15×15×15 k-mesh for the density of states, spin-polarised): 99 s on 16 vCPUs (AMD EPYC)."]}}